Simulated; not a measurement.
{"formula": "Hg(AsF6)Br", "space_group": "P1", "property": "lattice thermal conductivity", "of": {"temperature_K": 300}, "method": {"name": "the phonons' Boltzmann equation with three-phonon, four-phonon and isotope scattering, and wave-like tunnelling between branches, on forces from r²SCAN+rVV10", "program": "The DFT code, phono3py 4.13 and FourPhonon 1.3, with our own scripts for the force constants", "known_error": "In our tests near 300 K, some in PBEsol, crystals that were too anharmonic for this method or had imaginary modes came out at 0.3 to 4 times the measured value."}, "notes": ["The crystal is taken as perfectly ordered, and any mixing of its elements on one kind of site, as in a solid solution, would usually lower the conductivity, and greatly if their masses differ widely.", "Wavevectors q are in the reciprocal axes of the conventional cell.", "The values leave out spin–orbit coupling.", "The remaining notes are on the crystal's structure and ground state.", "The gap of a halide in r²SCAN+rVV10 is typically 25 to 35% too narrow, by our tests."], "caution": "Some of these results are doubtful; see the notes after them.", "values": {"conductivity_W_per_m_K": null}, "structure": {"cell": {"a": 4.637, "b": 5.338, "c": 5.906, "alpha": 93.18, "beta": 89.72, "gamma": 100.27}, "sites": [["Hg", "1a", 0, 0, 0], ["As", "1a", 0.9857, 0.4416, 0.6173], ["Br", "1a", 0.4847, 0.9215, 0.1625], ["F", "1a", 0.1316, 0.3633, 0.3584], ["F", "1a", 0.1936, 0.7472, 0.6295], ["F", "1a", 0.2665, 0.3303, 0.7605], ["F", "1a", 0.7074, 0.5467, 0.4842], ["F", "1a", 0.7846, 0.1314, 0.6291], ["F", "1a", 0.8455, 0.511, 0.887]], "relaxed_in": "r²SCAN+rVV10", "starting_structure": "a calculated one from the Alexandria database"}, "ground_state": {"method": "r²SCAN+rVV10", "program": "dft", "energy_above_hull_meV_per_atom": 0, "magnetic_order": "none"}, "notes_on_the_results": {"notes": ["The conductivity isn't settled, since at 300 K the calculated widths of its phonons are on average 33.7% of their frequencies, counting none as over 100%, and we trust this perturbation theory only up to 8%. Without four-phonon scattering, whose calculated rates are unsure once they are so high, the mean width would be 13.7%. The fitted force constants give no imaginary phonon.", "The solution itself came to 0.58 W/(m K), as a mean over directions. That and the figures below may be far off, and count as no values. In our tests, crystals that were too anharmonic mostly came out at 0.4 to 0.9 times their measured conductivities, but CuI at 4 times. The force constants were fitted to the forces in 296 randomly displaced supercells, with Born charges found by perturbation theory with r²SCAN.", "By direction, the solution came to 0.67 W/(m K) along a, 0.49 along b and 0.60 along c, and its principal values are 0.45, 0.59 and 0.70. The lowest lies 23° from the normal to a and c.", "The heat capacity is 2.11 MJ/(m³ K). In displacements as large as classical thermal motion's, the cubic forces are 15% of the harmonic ones. The strongest bonds set that figure, which says little of a loosely held atom. Over all the modes, most of which carry little heat, the phonons' widths are on average 33.7% of their frequencies, and would be 13.7% without four-phonon scattering. Four-phonon collisions make 45% of the scattering of those that carry the heat.", "Half of the heat is carried by phonons below 76 cm⁻¹, and nine tenths below 407, in a spectrum that reaches 738 and whose widest gap runs from 425 to 544. Half is carried by free paths of over 0.70 nm, in modes that hold 2.5% of the heat capacity. Half is carried by phonons that are faster than 1.4 km/s, and half by those that live longer than 0.55 ps. These medians follow whichever modes still carry the heat, so more scattering can raise them.", "By frequency, in steps of 50 cm⁻¹ from zero, the shares of the heat are 46, 6, 7, 9, 5, 1, 0, 10 and 12%, with 4% above 450. By branch, counted from the lowest at each wavevector, the first 6 carry 20, 13, 9, 3, 3 and 2%, and the other 21 together 50%.", "These are the 8 modes with the largest shares of the heat on this mesh of 1,089 wavevectors, each with its number of equivalent wavevectors, its frequency, speed and lifetime, and their joint share: branch 1 at q = (−1/11, 5/11, 1/3), ×2, 1 cm⁻¹, 8.5 km/s, 0.72 ps, 3.1%; branch 1 at q = (0, 1/11, 0), ×2, 7 cm⁻¹, 1.6 km/s, 11 ps, 2.4%; branch 3 at q = (0, 0, 1/9), ×2, 15 cm⁻¹, 2.4 km/s, 2.5 ps, 1.5%; branch 2 at q = (0, 1/11, 0), ×2, 10 cm⁻¹, 2.1 km/s, 2.9 ps, 1.2%; branch 2 at q = (0, 0, 1/9), ×2, 10 cm⁻¹, 1.6 km/s, 4.4 ps, 1.1%; branch 3 at q = (1/11, 0, 0), ×2, 24 cm⁻¹, 3.3 km/s, 0.92 ps, 1.1%; branch 2 at q = (0, 1/11, −1/9), ×2, 9 cm⁻¹, 1.2 km/s, 6.8 ps, 0.8%; branch 1 at q = (1/11, −1/11, 0), ×2, 9 cm⁻¹, 1.6 km/s, 2.8 ps, 0.7%. The modes nearest Γ also stand for the longer waves that the mesh misses, so their shares, and those of the lowest frequencies, depend on the mesh. The four-phonon rates are sampled at random, so the lifetime and share of a mode that is scattered mostly that way can be far off.", "It would be 22% higher without four-phonon scattering, the same with one isotope of each element, and the same by relaxation times, which treat every collision as resisting the flow. Tunnelling between modes gives 83% of it, or 0.48 W/(m K), which is left out of the shares of the heat above. In grains of 100 nm, whose walls scatter every phonon, it is 0.58 W/(m K), or 100% as much. That includes 0.49 W/(m K) of tunnelling, which was calculated again with the walls' scattering added to the modes' widths. Of the heat in those grains, tunnelling aside, half is carried below 82 cm⁻¹ and nine tenths below 407, and the lowest three branches carry 41%. With tunnelling, the conductivity within such a grain is 0.67 W/(m K) along a, 0.49 along b and 0.60 along c. Tunnelling isn't calculated again for the mean values without four-phonon scattering and with one isotope of each element, but is held at 0.48 W/(m K).", "By the fitted force constants, the lowest optical mode at Γ is 32 cm⁻¹, with 54% of its kinetic energy on Br and 39% on Hg; and the lowest mode of the waves that double the cell, at q = (0, 1/2, 1/2), is 4 cm⁻¹, with 43% of its kinetic energy on Br, 24% on Hg, 20% on F and 13% on As. Under 40 cm⁻¹ the fit can be off by tens of cm⁻¹, and can hide a weak instability. A mode can be low because its atoms are heavy, so these shares needn't show which atom is held most loosely.", "At 300 K its phonons are strongly damped. Heat then also shifts their frequencies, which is left out, and can change the value by a third or more.", "Its harmonic spectrum, by frozen waves, leaves it unsettled whether any mode is imaginary. The lowest came out at 7i cm⁻¹ at q = (1/2, 1/2, 1/2)."]}, "run_times": {"this_property": ["Drawing of randomly displaced supercells: 2 s on 4 vCPUs (AMD EPYC).", "r²SCAN+rVV10 single point, 110 runs: from 5 s (45 atoms, 6 k-points) to 23 s (45 atoms, 9 k-points) on 16 vCPUs, summing to 19 min.", "r²SCAN+rVV10 single point, 190 runs: from 9 s (27 atoms, 2×2×2 k-mesh) to 26 s (36 atoms, 2×2×2 k-mesh) on 4 vCPUs (Intel Xeon), summing to 51 min.", "r²SCAN DFPT permittivity and Born charges with their ground state (9 atoms, 120 k-points, further k-points of its own for the field's response): 2.6 min on 16 vCPUs (Intel Xeon).", "phono3py and FourPhonon, phonon Boltzmann transport with three-phonon scattering and randomly sampled four-phonon processes, after a fit of force constants to given forces (9 atoms, 1,089 three-phonon q-points): 16 min on 16 vCPUs (AMD EPYC).", "Together these used 14 vCPU-hours."]}}